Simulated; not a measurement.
{"formula": "BaNi2F6", "space_group": "P-31m", "property": "Bader charges", "method": {"name": "r²SCAN+U (U = 2.4 eV on Ni), with Bader's analysis of the density", "program": "our DFT code", "known_error": "In our tests on over 100 crystals, our DFT code's and VASP's mean charges of an element differed by 0.01 e in the median, and by about 0.3 e at most, in perchlorates, where our DFT code's match a calculation with all the electrons."}, "notes": ["A Bader charge is not an oxidation state: in a salt it's usually smaller, and in an alloy it also counts how the atoms share the space.", "Our own script averages the atoms' charges, and gives any maximum of the density on a bond between two like atoms of a non-metal or metalloid to those atoms.", "The remaining notes are on the crystal's structure and ground state.", "In our tests on five chlorides and bromides, the gap in r²SCAN with a U was up to 1.5 eV too narrow. We have tested no fluoride, whose gap may be several eV too narrow.", "r²SCAN+U can choose the wrong magnetic order, or give one to a crystal that really has none."], "caution": "The crystal's structure or ground state is in some doubt; see the notes after the results.", "structure": {"cell": {"a": 5.306, "c": 5.609}, "sites": [["Ba", "1a", 0, 0, 0], ["Ni", "2d", "1/3", "2/3", 0.5], ["F", "6k", 0.3744, 0, 0.2998]], "relaxed_in": "r²SCAN+U (U = 2.4 eV on Ni)", "starting_structure": "a calculated one from the Alexandria database"}, "values": {"mean_charges_e": {"Ba": 1.77, "Ni": 1.49, "F": -0.79}, "mean_basin_volumes_Å3": {"Ba": 26.0, "Ni": 8.8, "F": 15.2}}, "ground_state": {"method": "r²SCAN+U", "program": "our DFT code", "energy_above_hull_meV_per_atom": 28, "magnetic_order": "ferromagnetic", "kind_of_order_is_decided_in_this_method": false}, "notes_on_the_results": {"notes": ["The remaining notes are on the crystal's structure and ground state.", "The magnetic order is undecided, since the lowest states are too close to rank with confidence.", "The gap depends on the order: in r²SCAN+U and on the same k-points, another state, with opposed spins and no net moment, has a gap that is 0.09 eV wider."]}, "run_times": {"this_property": ["Our DFT code, r²SCAN+U single point with Bader charges (9 atoms, 392 k-points, spin-polarised): 36 s on 4 vCPUs (AMD EPYC)."]}}